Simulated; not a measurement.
{"formula": "C18H17N3", "space_group": "P-1", "property": "orbital make-up of the electronic states", "method": {"name": "r²SCAN+rVV10, with Löwdin's projections of the states", "program": "our DFT code", "known_error": "In our tests on 61 crystals, our DFT code and VASP agreed within 0.05 eV on a centre and 1 point on a share nine times in ten, but another choice of orbitals often changes a share by 10 to 60% of itself, and typically moves a centre by 0.1 eV, or by 0.3 for an early metal's d and 0.7 for a metal's p."}, "notes": ["Our DFT code projects the states on free atoms' orbitals, made orthogonal by Löwdin's method, and our own script averages over energy, so counts and shares are approximate.", "A shell's centre is the mean energy of the middle 80% of its filled states, over all its element's atoms, and its marks are the means around their 10% and 90% points. Its count includes its share of the bonds, so a formally empty shell has one too.", "What a shell has below the lowest energy that is counted, as in the 2s bands of N, O and F, is left out, so its count can be short.", "Energies are from the valence-band top, and states are counted down to −12 eV. A shell may have gaps between its marks, so its centre is a mean and needn't be a level. Weight in a distant band can pull a mark far out, and the centre too.", "The shares of the highest filled and the lowest empty state are means over any states that are degenerate with them. Those within 0.3 eV can differ, since a flatter band nearby can outweigh that state.", "The rest of the states lies in shells that aren't named, such as most elements' outer s, or in no orbital, as between the atoms."], "caution": "The crystal's structure or ground state is in some doubt; see the notes after the results.", "values": {"filled_shells": {"C 2p": {"electrons_per_atom": 2.8, "centre_eV": -4.9, "lower_mark_eV": -9.3, "upper_mark_eV": -1.8}, "H 1s": {"electrons_per_atom": 0.7, "centre_eV": -5.18, "lower_mark_eV": -9.0, "upper_mark_eV": -2.7}, "N 2p": {"electrons_per_atom": 3.5, "centre_eV": -3.47, "lower_mark_eV": -6.5, "upper_mark_eV": -1.0}}, "shares_within_0.3_eV_of_the_valence_band_top_percent": {"C 2p": 82, "N 2p": 17, "H 1s": 1, "the rest": 1}, "shares_within_0.3_eV_of_the_conduction_band_bottom_percent": {"C 2p": 80, "N 2p": 15, "H 1s": 3, "the rest": 2}, "shares_of_the_highest_filled_state_percent": {"C 2p": 82, "N 2p": 16, "H 1s": 1, "the rest": 1}, "shares_of_the_lowest_empty_state_percent": {"C 2p": 82, "N 2p": 13, "H 1s": 3, "the rest": 2}}, "structure": {"cell": {"a": 8.429, "b": 9.398, "c": 9.498, "alpha": 90.21, "beta": 70.42, "gamma": 87.38}, "sites": [["C", "2i", 0.0055, 0.097, 0.1475], ["C", "2i", 0.0272, 0.0046, 0.7475], ["C", "2i", 0.0437, 0.8084, 0.3964], ["C", "2i", 0.0627, 0.3621, 0.3417], ["C", "2i", 0.0765, 0.6958, 0.9763], ["C", "2i", 0.0969, 0.9022, 0.2817], ["C", "2i", 0.1021, 0.6218, 0.553], ["C", "2i", 0.1225, 0.8031, 0.8704], ["C", "2i", 0.1551, 0.7057, 0.4276], ["C", "2i", 0.1989, 0.596, 0.9857], ["C", "2i", 0.2064, 0.5114, 0.5818], ["C", "2i", 0.2801, 0.9085, 0.1904], ["C", "2i", 0.3293, 0.6862, 0.3177], ["C", "2i", 0.3633, 0.607, 0.8902], ["C", "2i", 0.3984, 0.7182, 0.7892], ["C", "2i", 0.4011, 0.8297, 0.2573], ["C", "2i", 0.4232, 0.9176, 0.3844], ["C", "2i", 0.4265, 0.1957, 0.8631], ["H", "2i", 0.0534, 0.3086, 0.9508], ["H", "2i", 0.0889, 0.1883, 0.5356], ["H", "2i", 0.1334, 0.1123, 0.0751], ["H", "2i", 0.1578, 0.0162, 0.6791], ["H", "2i", 0.167, 0.5112, 0.0658], ["H", "2i", 0.2981, 0.8642, 0.0786], ["H", "2i", 0.3129, 0.0202, 0.1739], ["H", "2i", 0.3027, 0.9455, 0.4708], ["H", "2i", 0.3209, 0.6202, 0.2251], ["H", "2i", 0.3406, 0.2532, 0.8164], ["H", "2i", 0.3745, 0.0928, 0.9019], ["H", "2i", 0.414, 0.6286, 0.3657], ["H", "2i", 0.4333, 0.2563, 0.9593], ["H", "2i", 0.4634, 0.5317, 0.8921], ["H", "2i", 0.4866, 1.015, 0.3418], ["H", "2i", 0.5007, 0.8566, 0.4371], ["H", "2i", 0.4737, 0.2711, 0.2865], ["N", "2i", 0.1973, 0.3504, 0.2542], ["N", "2i", 0.2827, 0.814, 0.7786], ["N", "2i", 0.2876, 0.4179, 0.6061]], "relaxed_in": "r²SCAN+rVV10", "starting_structure": "a measured one from the Crystallography Open Database"}, "ground_state": {"method": "r²SCAN+rVV10", "program": "our DFT code", "energy_above_hull_meV_per_atom": 211, "magnetic_order": "none"}, "notes_on_the_results": {"notes": ["The remaining notes are on the crystal's structure and ground state.", "In our tests on crystals of molecules, so narrow a gap in r²SCAN+rVV10 was typically 25 to 40% narrower than HSE06's, which may itself be too narrow."]}, "run_times": {"this_property": ["Our DFT code, r²SCAN+rVV10 single point with density of states (76 atoms, 36 k-points, 294-point k-mesh for the density of states): 10 min on 16 vCPUs (Intel Xeon)."]}}